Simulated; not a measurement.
{"material": "KSbO₃/SrTiO₃ on KSbO₃(001)", "family": "junctions of perovskite oxides", "design": {"substrate": "KSbO3", "face": "001", "first": "KSbO3", "second": "SrTiO3"}, "method": "PAW at 520 eV. Each layer is relaxed in r²SCAN as a strained bulk crystal. Its band edges are those of a dielectric-dependent hybrid, which is PBE0 with its share of exact exchange set once to the inverse of the layer's electronic permittivity in r²SCAN. r²SCAN adds the shifts from a finer k-mesh and from spin–orbit coupling. The potentials at the atoms of an r²SCAN superlattice line up the two layers, whose middles are held while the interfaces relax, and the barriers are the mean of its two interfaces'.", "check_against_measurements": {"summary": "The barrier for holes was compared with five measured junctions (Schafranek et al., 2011; Treske et al., 2015; Baniecki et al., 2017; Kim et al., 2019; Hoffmann et al., 2026), which are too few for a verdict. Two of the five are photoemission values that their authors think 0.3 and 0.4 eV too small, and two more junctions were left out since laboratories disagree. Its mean error was 0.58 eV in a value, more than the measured values' mean size of 0.34 eV, and 0.43 eV in a change between two junctions, which beats predicting no change (0.73 eV) only through one of the five. Two barriers calculated as 1.1 eV were measured as 0.16 and 0.30 eV, and one calculated as −0.54 eV as 0.15 eV. HSE06, which hadn't been chosen beforehand, did better on the same five, with 0.37 eV in a value and 0.16 eV in a change. The barrier for electrons did worse than predicting no change, with a mean error of 1.2 eV on six junctions, whose values were derived from valence offsets and gaps, or from tunnelling fits that their authors call underestimates (Kim et al., 2017 and 2019; Cho et al., 2021). Alloys and the gaps are unchecked.", "properties": {"barrier for holes": {"bar": "missed, with too few cases, an error in a change of 0.43 eV, against a bar of 0.35 and 0.73 for predicting no change, and an error in a value of 0.58 eV, against a bar of 0.17", "least_change_taken_as_resolved": "0.75 eV"}}, "failed": {"barrier for electrons": "an error in a change of 0.83 eV, against a bar of 0.13 and 0.27 for predicting no change"}}, "no_result": "A layer has next to no gap in r²SCAN, so it has no permittivity to set the hybrid by.", "run_times": ["r²SCAN relaxation of a strained layer in the DFT code, 4 runs (20 atoms): 31 to 46 s each on 16 vCPUs (AMD EPYC, Intel Xeon).", "r²SCAN bands and permittivity of a strained layer in the DFT code, with no result: 6 s on 16 vCPUs (AMD EPYC).", "r²SCAN bands and permittivity of a strained layer in the DFT code (20 atoms): 56 s on 16 vCPUs (AMD EPYC).", "r²SCAN relaxation of the superlattice (120 atoms): 483 s on 16 vCPUs (Intel Xeon)."]}